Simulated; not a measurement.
{"formula": "La2Mg4NiAg", "space_group": "Amm2", "property": "relaxed structure and formation energy", "method": {"name": "r²SCAN", "program": "dft", "known_error": "On alloys and other crystals with few anions or none in our tests, it missed measured formation enthalpies by 0.05 eV per atom and volumes by 1.5% on average. Its competing phases and elements may have used any of our builds. Put on one zero, their energies agreed within 0.13 meV per atom in nine of ten, but about one magnetic run in fifty ended in another state."}, "notes": ["A learned potential took the relaxation's first steps, and DFT finished it. No distortion of lower symmetry was looked for, except any that an order of spins or orbitals brings, so the crystal may be unstable against one.", "The hull is built from a list of measured and predicted phases of these elements, in the same method. Most of those were relaxed by a learned potential and then loosely by DFT, which in a few left the potential's cell as it was.", "In our tests the cohesive energies of 22 transition metals missed by 0.4 eV per atom on average, and a compound carries its elements' errors in proportion.", "The states at the Fermi level are averaged over about 0.1 eV.", "A label such as La1 counts that element's sites, in the structure's order.", "Our list of phases has no other structure of this formula, so none was compared."], "structure": {"cell": {"a": 8.177, "b": 4.534, "c": 10.314}, "sites": [["La", "2a", 0, 0, 0], ["La", "2b", 0.5, 0, 0.1061], ["Mg", "4c", 0.1851, 0, 0.7042], ["Mg", "4c", 0.2926, 0, 0.3931], ["Ni", "2a", 0, 0, 0.2597], ["Ag", "2b", 0.5, 0, 0.8187]], "relaxed_in": "r²SCAN", "before_relaxation": {"source": "a calculated one from the Open Quantum Materials Database", "space_group": "Amm2", "cell": {"a": 8.328, "b": 4.396, "c": 10.435}, "sites": [["La", "2a", 0, 0, 0], ["La", "2b", 0.5, 0, 0.1169], ["Mg", "4c", 0.1853, 0, 0.7095], ["Mg", "4c", 0.2929, 0, 0.4057], ["Ni", "2a", 0, 0, 0.2824], ["Ag", "2b", 0.5, 0, 0.8285]]}}, "values": {"formation_energy_eV_per_atom": -0.214, "energy_above_hull_meV_per_atom": 9, "cohesive_energy_eV_per_atom": 2.99, "band_gap_eV": 0.0, "states_at_fermi_level_per_eV_per_atom": 0.49, "unenhanced_sommerfeld_coefficient_mJ_per_K2_per_mol_of_atoms": 1.14, "density_g_per_cm3": 4.7, "volume_Å3_per_atom": 23.9, "magnetic_order": "none", "dimensions_of_bonding": 3, "is_polar": true, "nearest_neighbours_Å": {"La–Ni": 2.68, "Mg–Ni": 2.76, "Mg–Ag": 2.83, "La–Ag": 2.96}, "neighbours": {"La1": "3 Ni (1 at 2.68 and 2 at 3.36 Å) and 10 Mg (2 at 3.41, 4 at 3.44 and 4 at 3.48 Å)", "La2": "3 Ag (1 at 2.96 and 2 at 3.15 Å) and 10 Mg (2 at 3.41 and 8 at 3.58 Å)", "Mg1": "2 Ni at 2.79 Å, 1 Ag at 2.83 Å, 4 Mg (1 at 3.03, 2 at 3.12 and 1 at 3.33 Å) and 5 La (1 at 3.41, 2 at 3.44 and 2 at 3.58 Å)", "Mg2": "1 Ni at 2.76 Å, 2 Ag at 2.93 Å, 4 Mg (2 at 3.12, 1 at 3.33 and 1 at 3.39 Å) and 5 La (1 at 3.41, 2 at 3.48 and 2 at 3.58 Å)", "Ni": "3 La (1 at 2.68 and 2 at 3.36 Å) and 6 Mg (2 at 2.76 and 4 at 2.79 Å)", "Ag": "6 Mg (2 at 2.83 and 4 at 2.93 Å) and 3 La (1 at 2.96 and 2 at 3.15 Å)"}, "lowest_mixture_of_other_formulas": [{"formula": "LaMg2Ag", "space_group": "Cmcm", "share_of_atoms": 0.5, "formation_energy_eV_per_atom": -0.238, "structure_is_from": "OQMD"}, {"formula": "LaMg2Ni", "space_group": "Cmcm", "share_of_atoms": 0.5, "formation_energy_eV_per_atom": -0.208, "structure_is_from": "the Materials Project"}], "energy_above_that_mixture_meV_per_atom": 9}, "notes_on_the_results": {"notes": ["The formation energy is relative to double hcp La, hcp Mg, ferromagnetic fcc Ni and fcc Ag.", "No lower state came from starting with parallel or opposed spins."]}, "run_times": {"relaxation_and_ground_state": ["The learned potential PET-OMat, first guess at the structure, which DFT may not use (8 atoms): 15 s on 4 vCPUs (AMD EPYC).", "r²SCAN single point, 7 runs (8 atoms): from 18 s (192 k-points, light settings) to 43 s (192 k-points, spin-polarised, light settings) on 4 vCPUs (AMD EPYC), summing to 3.2 min.", "r²SCAN single point, 4 runs (16 atoms, 96 k-points, spin-polarised, light settings): 22 to 41 s each on 16 vCPUs (AMD EPYC), summing to 2.1 min.", "r²SCAN relaxation (8 atoms, 240 k-points, 6 steps): 19 s on 16 vCPUs (AMD EPYC).", "r²SCAN single point with band energies (8 atoms, 240 k-points, bands at 222 k-points): 25 s on 16 vCPUs (AMD EPYC).", "Together these used 59 vCPU-minutes."]}}